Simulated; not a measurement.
{"formula": "LaPdSn2", "space_group": "P2_1/m", "property": "orbital make-up of the electronic states", "method": {"name": "r²SCAN, with Löwdin's projections of the states", "program": "our DFT code", "known_error": "In our tests on 61 crystals, our DFT code and VASP agreed within 0.05 eV on a centre and 1 point on a share nine times in ten, but another choice of orbitals often changes a share by 10 to 60% of itself, and typically moves a centre by 0.1 eV, or by 0.3 for an early metal's d and 0.7 for a metal's p."}, "notes": ["Our DFT code projects the states on free atoms' orbitals, made orthogonal by Löwdin's method, and our own script averages over energy, so counts and shares are approximate.", "A shell's centre is the mean energy of the middle 80% of its filled states, over all its element's atoms, and its marks are the means around their 10% and 90% points. Its count includes its share of the bonds, so a formally empty shell has one too.", "Energies are from the Fermi level, and states are counted down to −12 eV, or −17 for La 5d, Sn 5s and Sn 5p. A shell may have gaps between its marks, so its centre is a mean and needn't be a level. Weight in a distant band can pull a mark far out, and the centre too.", "Densities of states are of both spins, and are converged to about 5%, except beside narrow peaks and in dips. Those at the Fermi level are averaged over about 0.1 eV, so beside a steep edge they take in its tail.", "The rest of the states lies in shells that aren't named, such as most elements' outer s, or in no orbital, as between the atoms. Most metals' empty p shells aren't projected on, so their neighbours' counts and shares take in part of that weight.", "The d shell of La is wide enough to take in part of the neighbours' states, so its weight in the filled states and at the Fermi level can be too high.", "The f shell of La is empty in the free atom, so its count is mixed in from other states, and its weight in the filled states and at the Fermi level depends much on the projection.", "These states are calculated without spin–orbit coupling, which would split Sn 5p."], "structure": {"cell": {"a": 4.605, "b": 4.603, "c": 9.803, "beta": 102.52}, "sites": [["La", "2e", 0.1327, 0.25, 0.2201], ["Pd", "2e", 0.3311, 0.25, 0.6478], ["Sn", "2e", 0.3866, 0.25, 0.9186], ["Sn", "2e", 0.7587, 0.25, 0.4992]], "relaxed_in": "r²SCAN", "starting_structure": "a calculated one from the Alexandria database"}, "values": {"filled_shells": {"La 5d": {"electrons_per_atom": 2.1, "centre_eV": -2.17, "lower_mark_eV": -6.8, "upper_mark_eV": -0.4}, "La 4f": {"electrons_per_atom": 0.2, "centre_eV": -1.47, "lower_mark_eV": -4.6, "upper_mark_eV": -0.2}, "Pd 4d": {"electrons_per_atom": 9.3, "centre_eV": -3.56, "lower_mark_eV": -4.8, "upper_mark_eV": -2.1}, "Sn 5s": {"electrons_per_atom": 1.4, "centre_eV": -7.68, "lower_mark_eV": -9.5, "upper_mark_eV": -3.0}, "Sn 5p": {"electrons_per_atom": 2.7, "centre_eV": -2.81, "lower_mark_eV": -6.3, "upper_mark_eV": -0.7}}, "states_at_the_fermi_level_per_eV_per_atom": 0.4, "mean_states_per_eV_per_atom_in_ranges_from_the_fermi_level": {"−1.5 to 0 eV": 0.54, "−0.3 to 0 eV": 0.44, "0 to 0.3 eV": 0.4, "0 to 1.5 eV": 0.5}, "shares_at_the_fermi_level_percent": {"Sn 5p": 37, "La 5d": 33, "Pd 4d": 13, "La 4f": 6, "Sn 5s": 5, "the rest": 5}, "states_at_the_fermi_level_per_eV_per_atom_of_its_element": {"La 5d": 0.53, "La 4f": 0.099, "Pd 4d": 0.21, "Sn 5s": 0.041, "Sn 5p": 0.29}}, "ground_state": {"method": "r²SCAN", "program": "our DFT code", "energy_above_hull_meV_per_atom": 0, "magnetic_order": "none"}, "notes_on_the_results": {"notes": ["Within 1.5 eV of the Fermi level the density of states, per eV and atom and averaged over about 0.1 eV, is highest (1.64) at the upper end of that range. Within 1.5 eV of the Fermi level it is lowest (0.23) at +0.75 eV."]}, "run_times": {"this_property": ["Our DFT code, r²SCAN single point with density of states (8 atoms, 256 k-points, 1,470-point k-mesh for the density of states): 36 s on 16 vCPUs (AMD EPYC)."]}}